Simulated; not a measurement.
{"formula": "Co3CdN", "space_group": "Pm-3m", "property": "surface energy and work function", "of": {"face": "(1 1 1)", "terminations": ["Co3Cd, with N at 1.10 Å beneath it as cut", "N, with Co3Cd at 1.10 Å beneath it as cut"]}, "method": {"name": "r²SCAN on a slab", "program": "dft", "known_error": "In our r²SCAN tests on four faces of Fe and Ni, work functions were 0.25 to 1.0 eV too low, and Fe's mean surface energy matched measurement; other magnets' are untested."}, "notes": ["The slab was started in the crystal's magnetic order, and no other was tried at the face.", "The surface stress is rough: in our test on one face of a metal, it went from 0.8 to 1.9 N/m with the mesh and the thickness.", "The moments are sizes, for each element's outermost atoms, however deep those lie. Each is within a sphere whose radius is about 0.4 of its atom's shortest bond, so a change in that bond at the face changes the value by that alone.", "The cut breaks 23.7 Co–Cd (2.70 Å), 23.7 Co–Co (2.70 Å) and 11.9 Co–N (1.91 Å) bonds per nm², for the two new faces together.", "The slab's two sides differ, so its energy and stress are their means, and any pair of numbers is in the order of the terminations.", "The slab is bare and stoichiometric. A learned potential (PET-OMat) chose its cut and starting positions, from which r²SCAN relaxed it, with its middle held. A reconstruction may have been missed, and no other thickness was tried.", "The remaining notes are on the crystal's structure and ground state.", "r²SCAN can give a metal moments that are too large, or that the real one lacks, and can choose the wrong order.", "r²SCAN puts the magnetic metals Cr, Fe and Co too low in energy beside many of their compounds, so this crystal's energy above the hull may be too high."], "structure": {"cell": {"a": 3.822}, "sites": [["Co", "3c", 0, 0.5, 0.5], ["Cd", "1a", 0, 0, 0], ["N", "1b", 0.5, 0.5, 0.5]], "relaxed_in": "r²SCAN", "starting_structure": "a measured one from the Crystallography Open Database", "slab": {"atoms": 25, "thickness_A": 11.0, "surface_cell": {"a": 5.4, "b": 5.4, "gamma": 60.0}}}, "values": {"mean_surface_energy_J_per_m2": 1.52, "work_function_eV": [4.65, 4.67], "mean_tensile_surface_stress_averaged_over_directions_N_per_m": 1.2, "outer_atoms_move_out_from_slab_middle_A": [{"Co": -0.08, "Cd": 0.42}, {"N": -0.4}], "moment_within_spheres_of_topmost_atoms_μB": [{"Co": 1.77}, {"Co": 1.06}], "their_moment_within_spheres_in_the_crystal_μB": [{"Co": 1.25}, {"Co": 1.25}]}, "ground_state": {"method": "r²SCAN", "program": "dft", "energy_above_hull_meV_per_atom": 77, "magnetic_order": "ferromagnetic"}, "notes_on_the_results": {"notes": ["Another cut of this face gives 1.54 J/m²."]}, "run_times": {"this_property": ["The learned potential PET-OMat, first guess at the structure, which DFT may not use (5 atoms): 8 s on 4 vCPUs (AMD EPYC).", "The learned potential PET-OMat, screening and relaxations of candidate slabs, 3 runs (at most 96 atoms): from 29 s (1 face) to 2.3 min (7 faces) on 16 vCPUs (AMD EPYC), summing to 3.4 min.", "r²SCAN relaxation in a fixed cell (15 atoms, 100 k-points, spin-polarised, cell with vacuum, 6 steps): 2.4 min on 4 vCPUs (Intel Xeon 6975P-C).", "r²SCAN relaxation in a fixed cell, 4 runs (spin-polarised, cell with vacuum): from 1.8 min (40 atoms, 35 k-points, 6 steps) to 7.1 min (50 atoms, 28 k-points, 9 steps) on 16 vCPUs (Intel Xeon), summing to 13 min.", "r²SCAN single point, 7 runs (spin-polarised): from 35 s (5 atoms, 3,825 k-points) to 6.6 min (40 atoms, 80 k-points, cell with vacuum) on 4 vCPUs, summing to 20 min.", "r²SCAN single point, 3 runs (spin-polarised, cell with vacuum): from 88 s (25 atoms, 100 k-points) to 4.5 min (50 atoms, 60 k-points) on 16 vCPUs, summing to 9.2 min.", "Together these used 8.4 vCPU-hours.", "These runs were for 5 cuts of its faces together."]}}